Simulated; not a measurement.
{"material": "amorphous Si₅₄N₄₆ at 2.952 g/cm³", "nominal_atomic_percent": {"N": 46.0, "Si": 54.0}, "how_its_cells_were_made": "Learned potentials (NEPs) cooled 6 melts of about 100 atoms (starting temperature 3500 to 4100 K) at 6.2 to 29 K/ps, at the stated density. Of several coolings of each, the amorphous one of lowest energy was annealed by the learned potential PET-MAD. The amorphous ones were 6 from NEP89. VASP, in r²SCAN+rVV10 without spin, then relaxed each glass's atoms at 0 K. Springs hindered gas molecules from forming while it was hot. The density is an input. So fast a quench leaves far more dangling bonds than a real film has, and the composition may really crystallise or unmix.", "cell": "Number 5 of 6. One cell's values scatter about the glass's.", "atoms_in_the_cell": {"N": 46, "Si": 54}, "structure": {"method": "A learned potential's quench, last relaxed in r²SCAN+rVV10 by our DFT code.", "cubic_cell_side_angstrom": 10.672, "positions_angstrom": {"N": [[0.71, 8.71, 1.31], [1.5, 7.62, 4.63], [2.96, 5.54, 5.71], [5.44, 7.36, 1.31], [4.9, 6.93, 9.33], [9.46, 0.5, 7.64], [3.24, 2.07, 2.48], [8.97, 7.03, 1.94], [4.43, 8.26, 4.73], [1.92, 0.69, 0.38], [10.51, 2.14, 9.74], [1.56, 6.16, 0.4], [8.08, 0.87, 10.11], [10.21, 9.43, 3.75], [8.42, 9.11, 8.86], [2.51, 10.07, 3.61], [1.45, 0.14, 8.29], [0.6, 1.3, 2.86], [0.17, 6.18, 6.43], [4.29, 10.27, 1.55], [7.0, 0.95, 2.11], [2.28, 7.0, 8.09], [9.28, 7.17, 4.63], [9.26, 2.57, 1.53], [5.16, 5.81, 3.59], [4.92, 2.95, 0.12], [1.22, 3.33, 1.0], [5.75, 3.3, 2.82], [8.17, 6.95, 7.2], [3.94, 0.5, 9.41], [7.69, 6.75, 10.06], [0.12, 8.78, 6.71], [3.38, 0.83, 6.51], [3.87, 9.07, 7.68], [9.75, 4.91, 0.04], [2.44, 2.71, 9.19], [6.32, 9.2, 10.55], [3.01, 7.44, 2.37], [10.34, 7.02, 9.0], [0.8, 0.44, 5.53], [5.07, 0.84, 4.13], [8.66, 9.63, 1.28], [3.6, 4.81, 1.68], [7.12, 4.9, 1.26], [8.5, 3.03, 8.13], [2.93, 8.68, 10.37]], "Si": [[9.96, 2.47, 3.12], [8.54, 9.95, 4.62], [10.29, 3.29, 0.36], [8.42, 1.63, 4.69], [3.29, 10.33, 0.12], [3.5, 7.92, 8.93], [1.98, 7.78, 0.94], [3.08, 5.54, 7.46], [9.11, 1.59, 8.92], [5.89, 7.28, 4.39], [7.83, 1.81, 0.89], [9.11, 2.86, 6.49], [0.65, 7.37, 7.62], [6.5, 7.12, 6.63], [2.68, 3.02, 4.06], [3.82, 0.38, 3.02], [4.11, 2.26, 9.36], [7.45, 9.99, 2.52], [4.99, 8.98, 6.33], [5.61, 9.13, 1.47], [10.61, 8.23, 5.0], [4.31, 6.35, 2.11], [6.38, 1.82, 3.48], [0.26, 10.47, 7.07], [7.92, 9.83, 10.34], [9.12, 6.15, 5.99], [1.62, 4.08, 8.48], [1.37, 1.38, 9.54], [0.4, 5.69, 9.85], [3.16, 10.61, 7.95], [7.88, 4.38, 5.18], [8.66, 7.43, 8.79], [5.34, 5.77, 8.06], [4.39, 3.28, 1.72], [1.83, 4.89, 1.56], [8.0, 10.11, 7.39], [0.67, 3.36, 6.52], [5.48, 2.3, 7.44], [6.94, 3.7, 8.52], [0.86, 10.63, 3.88], [6.13, 7.48, 10.39], [6.62, 3.56, 0.16], [6.75, 4.81, 3.0], [4.17, 4.73, 4.76], [1.36, 5.95, 5.15], [0.78, 4.38, 3.6], [8.07, 6.88, 3.41], [9.89, 8.6, 1.88], [8.44, 5.89, 0.69], [5.83, 4.12, 6.17], [2.02, 1.66, 5.82], [2.87, 8.34, 3.86], [1.68, 1.8, 1.62], [5.01, 0.59, 5.89]]}}, "density": {"method": "It's an input.", "g_per_cm3": 2.95}, "pressure": {"method": "The static pressure at that density, in r²SCAN+rVV10 by our DFT code.", "known_error": "It was within 1.5 GPa of VASP's in 19 films. It depends on the quench, and isn't a prediction of a deposited film's stress.", "gpa": 0.7}, "thermal_conductivity": {"method": "Calculated by the harmonic theory of Allen and Feldman, in r²SCAN+rVV10 without spin, by our plane-wave PAW DFT code. That relaxed the cell's atoms again at its volume, to 0.003 eV/Å, and found its force constants by perturbation theory, at 500 eV and the k-point (¼, ¼, ¼). They were interpolated to 4×4×4 wavevectors. The long-ranged forces of the Born charges are left out in this cell, where the filled and empty levels at that k-point, which may be a defect's, lie within 0.5 eV, and the levels there are smeared by 0.05 eV. A mode's diffusivity sums its couplings to the others by the heat flux, and we gave that sum's delta function a Gaussian's standard deviation of 1.6 meV, which is four spacings of the lower half of the modes. The modes have Bose–Einstein statistics, and the structure is frozen at every temperature. Anharmonicity, the long free paths of sound waves, any electrons' heat and a film's interfaces are left out.", "known_error": "It failed its check, and can read far too low. For 17 films of silicon nitride, silicon and carbon at room temperature, it gave a median 0.7 of the measured value, and 0.4 to 1.0 for eight in ten. It told them apart no better than one constant does. Hydrogenated silicon came out at a third of the measured value, and a bulk diamond-like carbon at under a tenth. Three carbon films read 0.8 to 1.5 at room temperature, and 0.4 to 0.9 at 100 K.", "cautions": ["Some of these results are doubtful; see the notes after them."], "at_300_k_w_per_m_k": 1.17, "along_x_y_and_z_at_300_k_w_per_m_k": [1.18, 1.13, 1.2], "by_temperature_w_per_m_k": {"100 K": 0.494, "150 K": 0.763, "200 K": 0.952, "250 K": 1.08, "300 K": 1.17, "400 K": 1.29, "500 K": 1.35, "600 K": 1.39}, "notes_on_the_results": {"cautions": ["In this cell, halving or doubling the Gaussian changes the value at 100 K by 18%."]}}, "run_times": ["r²SCAN+rVV10 relaxation, perturbation theory and Allen–Feldman sums in our DFT code (100 atoms): 524 s on 16 vCPUs (AMD EPYC)."]}